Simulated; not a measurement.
{"formula": "AlTaO4", "space_group": "P2_1/c", "property": "orbital make-up of the electronic states", "method": {"name": "r²SCAN, with Löwdin's projections of the states", "program": "our DFT code", "known_error": "In our tests on 61 crystals, our DFT code and VASP agreed within 0.05 eV on a centre and 1 point on a share nine times in ten, but another choice of orbitals often changes a share by 10 to 60% of itself, and typically moves a centre by 0.1 eV, or by 0.3 for an early metal's d and 0.7 for a metal's p."}, "notes": ["Our DFT code projects the states on free atoms' orbitals, made orthogonal by Löwdin's method, and our own script averages over energy, so counts and shares are approximate.", "A shell's centre is the mean energy of the middle 80% of its filled states, over all its element's atoms, and its marks are the means around their 10% and 90% points. Its count includes its share of the bonds, so a formally empty shell has one too.", "What a shell has below the lowest energy that is counted, as in the 2s bands of N, O and F, is left out, so its count can be short.", "Energies are from the valence-band top, and states are counted down to −12 eV. A shell may have gaps between its marks, so its centre is a mean and needn't be a level. Weight in a distant band can pull a mark far out, and the centre too.", "The shares of the highest filled and the lowest empty state are means over any states that are degenerate with them. Those within 0.3 eV can differ, since a flatter band nearby can outweigh that state.", "The rest of the states lies in shells that aren't named, such as most elements' outer s, or in no orbital, as between the atoms. Most metals' empty p shells aren't projected on, so their neighbours' counts and shares take in part of that weight.", "These states are calculated without spin–orbit coupling, which would split Ta 5d.", "The remaining notes are on the crystal's structure and ground state.", "The gap in r²SCAN is typically 20 to 30% too narrow, by our tests."], "values": {"filled_shells": {"Al 3p": {"electrons_per_atom": 0.6, "centre_eV": -4.23, "lower_mark_eV": -6.1, "upper_mark_eV": -2.1}, "Ta 5d": {"electrons_per_atom": 2.3, "centre_eV": -4.52, "lower_mark_eV": -6.4, "upper_mark_eV": -1.9}, "O 2p": {"electrons_per_atom": 5.0, "centre_eV": -3.01, "lower_mark_eV": -5.8, "upper_mark_eV": -0.9}}, "shares_within_0.3_eV_of_the_valence_band_top_percent": {"O 2p": 96, "Ta 5d": 2, "the rest": 1}, "shares_within_0.3_eV_of_the_conduction_band_bottom_percent": {"Ta 5d": 92, "O 2p": 6, "the rest": 2}, "shares_of_the_highest_filled_state_percent": {"O 2p": 95, "Ta 5d": 4}, "shares_of_the_lowest_empty_state_percent": {"Ta 5d": 96, "O 2p": 3, "the rest": 2}}, "structure": {"cell": {"a": 5.416, "b": 4.599, "c": 5.479, "beta": 114.49}, "sites": [["Al", "2a", 0, 0, 0], ["Ta", "2d", 0.5, 0, 0.5], ["O", "4e", 0.1497, 0.2009, 0.3477], ["O", "4e", 0.3404, 0.6884, 0.6437]], "relaxed_in": "r²SCAN", "starting_structure": "a calculated one from the Alexandria database"}, "ground_state": {"method": "r²SCAN", "program": "our DFT code", "energy_above_hull_meV_per_atom": 64, "magnetic_order": "none"}, "notes_on_the_results": {"notes": ["The remaining notes are on the crystal's structure and ground state.", "The crystal lies 64 meV per atom above another structure of this formula, a measured one (COD 9004254) in space group Pbcn."]}, "run_times": {"this_property": ["Our DFT code, r²SCAN single point with density of states (12 atoms, 150 k-points, 1,452-point k-mesh for the density of states): 15 s on 16 vCPUs (AMD EPYC)."]}}